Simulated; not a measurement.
{"formula": "Y3Ir", "space_group": "Pnma", "property": "surface energy and work function", "of": {"face": "(0 0 1)", "termination": "Ir, with Y at 0.59 Å beneath it as cut"}, "method": {"name": "r²SCAN on a slab", "program": "dft", "known_error": "In our r²SCAN tests, work functions were 0.2 eV too low on average and up to 0.7 (37 faces of 16 crystals), and five elements' mean surface energies within 21% of measurement; compounds' are untested."}, "notes": ["The surface stress is rough: in our test on one face of a metal, it went from 0.8 to 1.9 N/m with the mesh and the thickness.", "The cut breaks 14.9 Y–Y (3.54 to 3.62 Å) and 11.9 Y–Ir (2.74 to 3.27 Å) bonds per nm², for the two new faces together.", "The slab is bare and stoichiometric. A learned potential (PET-OMat) chose its cut and starting positions, from which r²SCAN relaxed it. A reconstruction may have been missed, and no other thickness was tried.", "The values leave out spin–orbit coupling."], "caution": "The crystal's structure or ground state is in some doubt; see the notes after the results.", "values": {"surface_energy_J_per_m2": 1.28, "work_function_eV": 3.3, "tensile_surface_stress_averaged_over_directions_N_per_m": -0.5, "outer_atoms_move_out_from_slab_middle_A": {"Ir": -0.69}}, "structure": {"cell": {"a": 7.242, "b": 9.297, "c": 6.456}, "sites": [["Y", "4c", 0.0388, 0.25, 0.1312], ["Y", "8d", 0.173, 0.0644, 0.6775], ["Ir", "4c", 0.3848, 0.25, 0.9607]], "relaxed_in": "r²SCAN", "starting_structure": "a calculated one from the Materials Project", "slab": {"atoms": 32, "thickness_A": 12.9, "surface_cell": {"a": 7.24, "b": 9.3, "gamma": 90.0}}}, "ground_state": {"method": "r²SCAN", "program": "dft", "energy_above_hull_meV_per_atom": 2, "magnetic_order": "none"}, "notes_on_the_results": {"notes": ["Another cut of this face gives 1.29 J/m².", "The remaining notes are on the crystal's structure and ground state.", "Spin–orbit coupling takes the ground state's density of states at the Fermi level from 0.98 to 0.78 per eV per atom. So large a change may come from a sharp peak, and is then unreliable."]}, "run_times": {"this_property": ["The learned potential PET-OMat, first guess at the structure, which DFT may not use (16 atoms): 10 s on 4 vCPUs (AMD EPYC).", "The learned potential PET-OMat, screening and relaxations of candidate slabs, 3 runs (at most 112 atoms): from 55 s (1 face) to 3.8 min (14 faces) on 16 vCPUs (AMD EPYC), summing to 5.8 min.", "r²SCAN relaxation in a fixed cell, 4 runs (32 atoms, cell with vacuum): from 59 s (30 k-points, 5 steps) to 93 s (20 k-points, 5 steps) on 16 vCPUs, summing to 5.3 min.", "r²SCAN single point, 7 runs: from 22 s (16 atoms, 504 k-points) to 1.7 min (32 atoms, 54 k-points, cell with vacuum) on 16 vCPUs (AMD EPYC), summing to 6.4 min.", "Together these used 4.7 vCPU-hours.", "These runs were for 4 cuts of its faces together."]}}